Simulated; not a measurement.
{"formula": "Ca2ScRuO6", "space_group": "P2_1/c", "property": "magnetic ground state among collinear orders", "method": {"name": "r²SCAN", "program": "dft", "known_error": "On insulators without a U in our tests, it told rightly whether a magnet has a net moment or is an antiferromagnet in 124 of 135, missed measured ordered moments by 0.4 μB on average, and gave an order to 9 of 22 that really have none. Its competing phases and elements may have used one too. Put on one zero, their energies agreed within 0.13 meV per atom in nine of ten, but about one magnetic run in fifty ended in another state."}, "notes": ["The moments are spins alone, and a site's is that within a sphere whose radius is about 0.4 of its atom's shortest bond. That holds only a third to three quarters of a 4d or 5d ion's spin.", "A label such as O1 counts that element's sites, in the structure's order."], "caution": "Some of these results are doubtful; see the notes after them.", "structure": {"cell": {"a": 5.436, "b": 5.6, "c": 9.466, "beta": 124.83}, "sites": [["Ca", "4e", 0.2629, 0.0534, 0.7497], ["Sc", "2a", 0, 0, 0], ["Ru", "2d", 0.5, 0, 0.5], ["O", "4e", 0.1656, 0.0298, 0.2589], ["O", "4e", 0.2586, 0.6962, 0.0476], ["O", "4e", 0.358, 0.2127, 0.0504]], "relaxed_in": "r²SCAN", "starting_structure": "a calculated one from the Alexandria database"}, "values": {"magnetic_order": "antiferromagnetic", "kind_of_order_is_decided_in_this_method": true, "net_moment_μB_per_formula_unit": 0.0, "site_moments_μB": {"Ru": [1.57, -1.57], "O1": [0.1, -0.1], "O2": [0.12, -0.12], "O3": [0.11, -0.11]}, "list_of_orders": [{"order": "the ground state's order (spins opposed in none of the Ru–Ru pairs at 5.44 Å, all at 5.51 Å and none at 5.60 Å)", "energy_meV_per_magnetic_atom": -40}, {"order": "spins opposed in all of the Ru–Ru pairs at 5.44 Å, half at 5.51 Å and all at 5.60 Å", "energy_meV_per_magnetic_atom": -39}, {"order": "spins opposed in none of the Ru–Ru pairs at 5.44 Å, half at 5.51 Å and all at 5.60 Å", "energy_meV_per_magnetic_atom": -34}, {"order": "spins opposed in all of the Ru–Ru pairs at 5.44 Å, half at 5.51 Å and none at 5.60 Å", "energy_meV_per_magnetic_atom": -32}, {"order": "parallel spins", "energy_meV_per_magnetic_atom": 0}]}, "ground_state": {"method": "r²SCAN", "program": "dft", "energy_above_hull_meV_per_atom": 0}, "notes_on_the_results": {"notes": ["By their coarse meshes of k-points, the list's energies can be several meV off.", "Spins are parallel out to 5.44 Å, and opposed in all of the Ru–Ru pairs at 5.51 Å and in none at 5.60 Å. The spins form alternating (001) layers, 3.9 Å apart.", "This is the lowest state found from nine collinear starts. The list's distances and energies, per Ru, are from rougher runs with fewer k-points, on the structure relaxed from parallel spins. With the full k-points, and relaxed only where that promised a gain, this state lies 40 meV per Ru below parallel spins. Relaxing this order promised next to no gain, so its structure is the one to which the parallel start relaxed. The list leaves out further states, from −26 up.", "Without a U, the gap in r²SCAN of a compound with moments on an open d shell can be several times too narrow.", "The ground state leaves out spin–orbit coupling, which is strong on Ru, and can change or remove the moments, and with them the order and any gap."]}}